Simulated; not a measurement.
{"formula": "Rb3Cd2NiF9", "space_group": "P-3m1", "property": "orbital make-up of the electronic states", "method": {"name": "r²SCAN+U (U = 2.4 eV on Ni), with Löwdin's projections of the states", "program": "our DFT code", "known_error": "In our tests on eleven compounds of Cr to Ni, VASP's U, which acts on other orbitals than our DFT code's, gave the d states 1 to 9 points more of the valence edge, in one made the lowest empty state another band's, and moved the d states' centre up by up to 0.4 eV and the anion's p down by up to 0.6 in the five where those were compared, while another choice of orbitals often changes a share by 10 to 60% of itself."}, "notes": ["Our DFT code projects the states on free atoms' orbitals, made orthogonal by Löwdin's method, and our own script averages over energy, so counts and shares are approximate.", "A shell's centre is the mean energy of the middle 80% of its filled states, over all its element's atoms, and its marks are the means around their 10% and 90% points. Its count includes its share of the bonds, so a formally empty shell has one too.", "What a shell has below the lowest energy that is counted, as in the 2s bands of N, O and F, is left out, so its count can be short.", "In our tests against measurement (in arXiv:1505.05245 and arXiv:2007.11150), r²SCAN put the d states of Zn and Cd 1.6 to 3.2 eV too high.", "Energies are from the valence-band top, and states are counted down to −12 eV, or −17 for Rb 4p and Cd 4d. A shell may have gaps between its marks, so its centre is a mean and needn't be a level. Weight in a distant band can pull a mark far out, and the centre too.", "The U lowers the filled states of the shell that it acts on and raises the empty ones, so these figures depend on its size.", "The shares of the highest filled and the lowest empty state are means over any states that are degenerate with them. Those within 0.3 eV can differ, since a flatter band nearby can outweigh that state.", "These states are calculated without spin–orbit coupling, which would split Rb 4p.", "The remaining notes are on the crystal's structure and ground state.", "In our tests on five chlorides and bromides, the gap in r²SCAN with a U was up to 1.5 eV too narrow. We have tested no fluoride, whose gap may be several eV too narrow.", "r²SCAN+U can choose the wrong magnetic order, or give one to a crystal that really has none."], "caution": "Some of these results are doubtful; see the notes after them.", "structure": {"cell": {"a": 6.066, "c": 7.448}, "sites": [["Rb", "1a", 0, 0, 0], ["Rb", "2d", "1/3", "2/3", 0.333], ["Cd", "2d", "1/3", "2/3", 0.8203], ["Ni", "1b", 0, 0, 0.5], ["F", "3e", 0.5, 0, 0], ["F", "6i", 0.1576, 0.8424, 0.655]], "relaxed_in": "r²SCAN+U (U = 2.4 eV on Ni)", "starting_structure": "a calculated one from the Alexandria database"}, "values": {"filled_shells": {"Rb 4p": {"electrons_per_atom": 6.0, "centre_eV": -8.14, "lower_mark_eV": -8.3, "upper_mark_eV": -7.9}, "Cd 4d": {"electrons_per_atom": 9.9, "centre_eV": -5.57, "lower_mark_eV": -6.4, "upper_mark_eV": -2.9}, "Ni 3d": {"electrons_per_atom": 8.1, "centre_eV": -1.48, "lower_mark_eV": -4.1, "upper_mark_eV": -0.2}, "F 2p": {"electrons_per_atom": 5.8, "centre_eV": -2.34, "lower_mark_eV": -4.6, "upper_mark_eV": -1.3}}, "shares_within_0.3_eV_of_the_valence_band_top_percent": {"Ni 3d": 63, "F 2p": 33, "Cd 4d": 3, "the rest": 1}, "shares_within_0.3_eV_of_the_conduction_band_bottom_percent": {"F 2p": 3, "the rest": 96}, "shares_of_the_highest_filled_state_percent": {"F 2p": 61, "Ni 3d": 29, "Cd 4d": 9, "the rest": 1}, "shares_of_the_lowest_empty_state_percent": {"F 2p": 1, "the rest": 99}}, "ground_state": {"method": "r²SCAN+U", "program": "our DFT code", "energy_above_hull_meV_per_atom": 0, "magnetic_order": "antiferromagnetic"}, "notes_on_the_results": {"notes": ["The highest energy at which Rb 4p holds most of the states is −7.92 eV, and the next band begins 1.30 eV above that.", "The rest of the states lies in shells that aren't named, such as most elements' outer s, or in no orbital, as between the atoms. At the conduction-band bottom it is so large that the named shells are a poor description. Most metals' empty p shells aren't projected on, so their neighbours' counts and shares take in part of that weight."]}, "run_times": {"this_property": ["Our DFT code, r²SCAN+U single point with density of states (30 atoms, 48 k-points, 432-point k-mesh for the density of states, spin-polarised): 5.9 min on 16 vCPUs (Intel Xeon)."]}}